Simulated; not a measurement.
{"fragment": "flake-C10", "formula": "C10", "abbreviations": {"flake-C10": "two fused rings of six bare carbon atoms, C10"}, "face": "Mo(110)", "about": "Part of a survey of atoms and small clusters of C, B, Si and P, some with N or O, which a precursor or co-reactant might leave in the thermal atomic layer deposition of Mo on itself. The slab was cut from the crystal at rev-vdW-DF2's lattice (a = 3.149 Å), and is 6.7 Å thick, with its lowest 50% of atoms held. In rev-vdW-DF2's tests of this slab with Cl, CO and an adatom, a finer k-mesh than the energies' moved an energy of adsorption by up to 0.03 eV (1.5%), a wider cell (where the site was the same) by 0.02 eV (0.8%), and more held layers by 0.02 eV (0.9%), where the percentages are of those energies' mean size. ", "method": "Plane-wave PAW DFT. rev-vdW-DF2 made the structures and vibrations, from starts that learned potentials proposed, and r²SCAN+rVV10, optB88-vdW and RPBE are single points on those structures. optB88-vdW is close kin to rev-vdW-DF2, so their agreement shows little, and RPBE has no dispersion, so it binds large fragments too weakly. A star marks what is adsorbed. Each fragment is alone in its cell on a clean face, where a film that grows is crowded and rough. Energies are electronic, with no zero-point energy unless they say so. The slab is Mo100, with its lowest 50 atoms held, in a cell of 1.75 nm² by 22.5 Å, with a dipole correction. Its k-mesh is 2×2 shifted for structures and 3×3 for energies, which are extrapolated from a Gaussian smearing of 0.2 eV. Each energy had a search for lower electronic states. rev-vdW-DF2's also tested for a magnet, and the other methods have spin only where it found one. Free molecules and solids were relaxed in rev-vdW-DF2 too, in cells and meshes of their own, and each method has one cutoff for them and the slab. Atoms count as bonded within 1.22 times the sum of their covalent radii plus 0.1 Å, and hollows of different stacking aren't told apart. Wavenumbers are with the slab held still, so by the reduced mass the stretch of a bond to one of its atoms is too low, by up to about half where that atom is much the lighter.", "search": "The learned potential PET-MAD relaxed 112 starts, which were made by docking it at random sites. It then tried 96 changes to the lowest. Another learned potential relaxed 144 more starts. DFT relaxed 2 of the proposed structures.", "known_errors": ["Against 9 binding energies of H, O and small molecules on Ru, Rh and Ir, derived from measurements, the mean absolute error was 0.33 eV (29% of the mean size) in rev-vdW-DF2, 0.49 (43%) in r²SCAN+rVV10, 0.33 (29%) in optB88-vdW and 0.29 (25%) in RPBE. In rev-vdW-DF2, all of them were too strong. RPBE's error is mostly that of NH₃ and two alkanes, which it binds too weakly or not at all. In rev-vdW-DF2, 7 differences between them of over 0.2 eV (0.61 on average) were 25% off, and 100% had the right sign. So rev-vdW-DF2 missed our pass mark (0.2 eV and 25%, with differences under 50% off and 85% right in sign). Trends between faces are barely tested. No measured case had a halogen, a precursor or a large ligand, or was on Mo or a compound.", "No measured case had B, Si, P, a bare cluster or a C–C scission, and the error in an energy of formation grows with each atom.", "A random 75 early fragments were searched again, about three times as hard and from another seed. In rev-vdW-DF2 that found a state over 0.1 eV lower (3% of a mean formation energy) in 6 of them, by at most 0.8 eV. The larger ones among them had had about 50 to 65 starts on PET-MAD, where later ones have 112."], "first_starts_that_became_something_else_on_PET-MAD": {"[C][C]1[C][C][C]2[C][C][C][C][C]12*": 2}, "formation_energy_eV": {"reaction": "10 CH4(g) → flake-C10* + 20 H2(g)", "rev-vdW-DF2": 12.59, "r²SCAN+rVV10": 14.13, "optB88-vdW": 13.09, "RPBE": 15.94, "range": "3.35 eV, 24% of their mean size (1.54 eV without RPBE)", "signs": "agree"}, "formation_energy_per_atom_eV": {"rev-vdW-DF2": 1.26, "r²SCAN+rVV10": 1.41, "optB88-vdW": 1.31, "RPBE": 1.59}, "in_rev-vdW-DF2": {"bonded": "C to 3 Mo (×10)", "bonds_to_the_slab_Å": {"C1–Mo(s)": [2.19, 2.28, 2.34], "C2–Mo(s)": [2.18, 2.22, 2.35], "C3–Mo(s)": [2.2, 2.21, 2.53], "C4–Mo(s)": [2.46, 2.52, 2.67], "C5–Mo(s)": [2.16, 2.26, 2.54], "C6–Mo(s)": [2.19, 2.28, 2.34], "C7–Mo(s)": [2.18, 2.22, 2.35], "C8–Mo(s)": [2.2, 2.21, 2.53], "C9–Mo(s)": [2.45, 2.52, 2.67], "C10–Mo(s)": [2.16, 2.26, 2.54]}, "own_bonds_Å": {"C1–C2": 1.46, "C2–C3": 1.46, "C3–C4": 1.48, "C4–C5": 1.48, "C5–C6": 1.44, "C6–C7": 1.46, "C7–C8": 1.46, "C4–C9": 1.49, "C8–C9": 1.48, "C1–C10": 1.44, "C9–C10": 1.48}, "bader_charge_e": -4.06, "bader_charges_e": {"C1": -0.48, "C2": -0.5, "C3": -0.47, "C4": -0.09, "C5": -0.48, "C6": -0.48, "C7": -0.5, "C8": -0.47, "C9": -0.09, "C10": -0.48}, "work_function_eV": {"clean": 4.84, "with_it": 4.87}, "d_band_centre_of_the_bonded_atoms_when_clean_eV": -0.2, "largest_move_of_a_slab_atom_Å": 0.18, "wavenumbers_cm-1": "187 194 287 360 377 417 446 451 462 505 510 534 547 554 598 600 635 710 728 804 881 928 981 999 1044 1072 1112 1129 1162 1168", "poses_and_their_eV_above_it_on_the_structures_mesh": [["C to 3 Mo (×10)", 0.0], ["C to 2 Mo (×4); C to 3 Mo (×4); C to 1 Mo (×2)", 2.54]], "structure_Å": "C1 0.00 0.00 1.55; C2 -1.34 -0.57 1.55; C3 -2.47 0.36 1.59; C4 -2.26 1.80 1.84; C5 -3.35 2.76 1.57; C6 -3.14 4.19 1.55; C7 -1.80 4.76 1.55; C8 -0.67 3.83 1.60; C9 -0.88 2.38 1.84; C10 0.21 1.43 1.57; Mo(s) -1.16 0.83 -0.12; Mo(s) -0.13 -1.80 0.16; Mo(s) 1.69 0.78 0.14; Mo(s) -2.86 -1.66 0.12; Mo(s) -3.98 0.82 0.06; Mo(s) -1.99 3.36 -0.12; Mo(s) -4.84 3.40 0.14; Mo(s) -3.01 5.99 0.16; Mo(s) -0.28 5.84 0.12; Mo(s) 0.84 3.37 0.06"}, "run_times": ["a search for a fragment's poses with the learned potential PET-MAD (110 atoms): 565 s on 16 vCPUs (Intel Xeon).", "relaxations with a learned potential, and not DFT (110 atoms): 23 s on one shared H100.", "rev-vdW-DF2 relaxation of a slab, 3 runs (100 to 110 atoms): 112 to 215 s each on 16 vCPUs (AMD EPYC, Intel Xeon).", "rev-vdW-DF2 single point on a slab, with a search for lower electronic states, 3 runs (100 to 110 atoms): 68 to 989 s each on 16 vCPUs (AMD EPYC).", "r²SCAN+rVV10 single point on a slab, with a search for lower electronic states, 2 runs (100 to 110 atoms): 282 to 467 s each on 16 vCPUs (AMD EPYC).", "optB88-vdW single point on a slab, with a search for lower electronic states, 2 runs (100 to 110 atoms): 124 to 147 s each on 16 vCPUs (AMD EPYC).", "RPBE single point on a slab, with a search for lower electronic states, 2 runs (100 to 110 atoms): 85 to 160 s each on 16 vCPUs (AMD EPYC, Intel Xeon).", "rev-vdW-DF2 force constants of an adsorbate by finite differences in the DFT code, 2 runs (110 atoms): 1,904 to 3,186 s each on 16 vCPUs (Intel Xeon)."]}